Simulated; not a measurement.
{"formula": "Rb2Mg(SO4)2·6H2O", "space_group": "P2_1/c", "property": "band gap", "method": {"name": "HSE06, without phonons or spin–orbit coupling, but for the values that name the coupling", "program": "dft"}, "notes": ["Coordinates of k are in the reciprocal axes of the conventional cell."], "values": {"band_gap_eV": 7.05, "gap_type": "direct", "valence_top_at": "Γ", "conduction_bottom_at": "Γ", "least_direct_gap_eV": 7.05, "band_gap_with_spin_orbit_eV": 7.05}, "structure": {"cell": {"a": 6.225, "b": 12.394, "c": 9.177, "beta": 105.71}, "sites": [["Rb", "4e", 0.3431, 0.1512, 0.629], ["Mg", "2a", 0, 0, 0], ["H", "4e", 0.0129, 0.6868, 0.6485], ["H", "4e", 0.0755, 0.5975, 0.7729], ["H", "4e", 0.087, 0.1272, 0.2426], ["H", "4e", 0.3191, 0.0933, 0.2155], ["H", "4e", 0.3269, 0.6427, 0.5257], ["H", "4e", 0.3417, 0.5602, 0.4011], ["S", "4e", 0.2726, 0.6384, 0.0975], ["O", "4e", 0.0169, 0.1113, 0.8307], ["O", "4e", 0.0601, 0.6765, 0.1249], ["O", "4e", 0.1625, 0.1105, 0.1647], ["O", "4e", 0.2268, 0.5748, 0.9564], ["O", "4e", 0.2955, 0.5673, 0.4945], ["O", "4e", 0.3945, 0.5688, 0.2253], ["O", "4e", 0.4162, 0.7324, 0.0887]], "relaxed_in": "r²SCAN", "starting_structure": "a calculated one from the Materials Project"}, "ground_state": {"method": "r²SCAN", "program": "dft", "energy_above_hull_meV_per_atom": 0, "band_gap_eV": 5.86, "magnetic_order": "none"}, "notes_on_the_results": {"notes": ["The valence bands are as high at the zone-boundary point k = (0.5, 0, −0.5), to within 0.01 eV.", "Spin–orbit coupling doesn't change the gap in r²SCAN on this structure, and so is taken not to change HSE06's."], "on_the_method": {"known_error": "In our tests on 19 crystals other than halides to which it gave over 6 eV, HSE06 missed the measured gap, mostly an edge of absorption, by 0.65 eV on average, and was usually too narrow."}}, "run_times": {"this_property": ["HSE06 single point with band energies (62 atoms, 12 k-points, bands at 6 k-points): 39 s on 32 vCPUs (AMD EPYC).", "r²SCAN+SOC single point with band energies (62 atoms, 12 k-points, with a search for the band edges over many further k-points): 28 s on 16 vCPUs (AMD EPYC).", "Together these used 28 vCPU-minutes.", "Of these, the runs added for a study of the band edges with spin–orbit coupling (methods run: r²SCAN+SOC) used 7.5 vCPU-minutes.", "A calculation may also rest on runs that weren't added for it."]}}